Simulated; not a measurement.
{"formula": "Rb2SnCl6", "space_group": "Fm-3m", "property": "orbital make-up of the electronic states", "method": {"name": "r²SCAN+rVV10, with Löwdin's projections of the states", "program": "our DFT code", "known_error": "In our tests on 61 crystals, our DFT code and VASP agreed within 0.05 eV on a centre and 1 point on a share nine times in ten, but another choice of orbitals often changes a share by 10 to 60% of itself, and typically moves a centre by 0.1 eV, or by 0.3 for an early metal's d and 0.7 for a metal's p."}, "notes": ["Our DFT code projects the states on free atoms' orbitals, made orthogonal by Löwdin's method, and our own script averages over energy, so counts and shares are approximate.", "A shell's centre is the mean energy of the middle 80% of its filled states, over all its element's atoms, and its marks are the means around their 10% and 90% points. Its count includes its share of the bonds, so a formally empty shell has one too.", "Energies are from the valence-band top, and states are counted down to −17 eV. A shell may have gaps between its marks, so its centre is a mean and needn't be a level. Weight in a distant band can pull a mark far out, and the centre too.", "The shares of the highest filled and the lowest empty state are means over any states that are degenerate with them. Those within 0.3 eV can differ, since a flatter band nearby can outweigh that state.", "The rest of the states lies in shells that aren't named, such as most elements' outer s, or in no orbital, as between the atoms. Most metals' empty p shells aren't projected on, so their neighbours' counts and shares take in part of that weight.", "These states are calculated without spin–orbit coupling, which would split Rb 4p and Sn 5p.", "The remaining notes are on the crystal's structure and ground state.", "The gap of a halide in r²SCAN+rVV10 is typically 25 to 35% too narrow, by our tests."], "structure": {"cell": {"a": 10.018}, "sites": [["Rb", "8c", 0.25, 0.25, 0.25], ["Sn", "4a", 0, 0, 0], ["Cl", "24e", 0.2438, 0, 0]], "relaxed_in": "r²SCAN+rVV10", "starting_structure": "a measured one from the Crystallography Open Database"}, "values": {"filled_shells": {"Rb 4p": {"electrons_per_atom": 6.0, "centre_eV": -8.45, "lower_mark_eV": -8.5, "upper_mark_eV": -8.4}, "Sn 5s": {"electrons_per_atom": 1.0, "centre_eV": -7.62, "lower_mark_eV": -14.5, "upper_mark_eV": -5.9}, "Sn 5p": {"electrons_per_atom": 1.8, "centre_eV": null, "lower_mark_eV": null, "upper_mark_eV": -2.9}, "Cl 3p": {"electrons_per_atom": 5.5, "centre_eV": -1.27, "lower_mark_eV": -3.3, "upper_mark_eV": -0.3}}, "shares_within_0.3_eV_of_the_valence_band_top_percent": {"Cl 3p": 99, "the rest": 1}, "shares_within_0.3_eV_of_the_conduction_band_bottom_percent": {"Cl 3p": 46, "Sn 5s": 42, "the rest": 12}, "shares_of_the_highest_filled_state_percent": {"Cl 3p": 100}, "shares_of_the_lowest_empty_state_percent": {"Cl 3p": 44, "Sn 5s": 42, "the rest": 14}}, "ground_state": {"method": "r²SCAN+rVV10", "program": "our DFT code", "energy_above_hull_meV_per_atom": 0, "magnetic_order": "none"}, "notes_on_the_results": {"notes": ["Part of Sn 5p lies far down, among the s bands, which pull its lower mark down to −13.8 eV, and can pull its centre too, which comes out at −6.78 eV, so neither is given as a value.", "The highest energy at which Rb 4p holds most of the states is −8.41 eV, and the next band begins 2.05 eV above that."]}, "run_times": {"this_property": ["Our DFT code, r²SCAN+rVV10 single point with density of states (9 atoms, 5×5×5 k-mesh, 10×10×10 k-mesh for the density of states): 8 s on 16 vCPUs (AMD EPYC)."]}}